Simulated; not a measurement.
{"formula": "Sr2AuAl6Si4", "space_group": "R-3m", "property": "electric field gradients and quadrupole couplings", "method": {"name": "r²SCAN", "program": "dft", "known_error": "These runs use's own PAW data, which differ from the ground state's."}, "notes": ["The gradients are for atoms at rest. Vzz is the tensor's principal value of largest size. A coupling is the size of eQVzz/h, for the isotope's tabulated quadrupole moment Q (Stone, IAEA, INDC(NDS)-0833, 2021). A site's number counts its element's sites in the structure's order.", "Spin–orbit coupling is left out, which can move the gradients at and beside Au. In our tests it moved some heavy elements' by next to nothing, and Bi's in Bi₂Se₃ by over half."], "caution": "Some of these results are doubtful; see the notes after them.", "values": {"sites": {"Sr": {"Vzz_1e21_V_per_m2": -0.8, "asymmetry": 0.0, "isotope": "87Sr", "quadrupole_coupling_size_MHz": 5.87, "highest_NQR_line_MHz": 0.979}, "Au": {"Vzz_1e21_V_per_m2": -6.94, "asymmetry": 0.0, "Vzz_axis": "along c (towards a neighbouring Al)", "isotope": "197Au", "quadrupole_coupling_size_MHz": 91.8, "highest_NQR_line_MHz": 45.9}, "Al1": {"Vzz_1e21_V_per_m2": -0.62, "asymmetry": 0.0, "isotope": "27Al", "quadrupole_coupling_size_MHz": 2.2, "highest_NQR_line_MHz": 0.659}, "Al2": {"Vzz_1e21_V_per_m2": 0.38, "asymmetry": 0.0, "isotope": "27Al", "quadrupole_coupling_size_MHz": 1.33, "highest_NQR_line_MHz": 0.4}, "Al3": {"Vzz_1e21_V_per_m2": 0.16, "asymmetry": 0.0, "isotope": "27Al", "quadrupole_coupling_size_MHz": 0.55, "highest_NQR_line_MHz": 0.165}, "Si1": {"Vzz_1e21_V_per_m2": -0.05, "asymmetry": 0.0}, "Si2": {"Vzz_1e21_V_per_m2": -1.61, "asymmetry": 0.0}}}, "structure": {"cell": {"a": 4.187, "c": 55.436}, "sites": [["Sr", "6c", 0, 0, 0.4327], ["Au", "3a", 0, 0, 0], ["Al", "6c", 0, 0, 0.0475], ["Al", "6c", 0, 0, 0.1835], ["Al", "6c", 0, 0, 0.317], ["Si", "6c", 0, 0, 0.1368], ["Si", "6c", 0, 0, 0.2713]], "relaxed_in": "r²SCAN", "starting_structure": "a guess, made by putting other elements into another crystal's structure, and relaxing or resizing it with learned potentials"}, "ground_state": {"method": "r²SCAN", "program": "dft", "energy_above_hull_meV_per_atom": 0, "magnetic_order": "none"}, "notes_on_the_results": {"notes": ["At Au, a coarser mesh of k-points changes the gradient by 8%.", "By Löwdin's projections in the DFT code, Au's d orbitals hold 9.48 electrons, and dxy + dx²−y² − (dxz + dyz)/2 − dz² is +0.01, with z along the axis of Vzz. These counts move charge from anions to cations, so they compare only between sites with like neighbours, and to about 0.03 electron. A positive imbalance makes Vzz more positive, but uneven p orbitals, which aren't counted, often outweigh it.", "The gradient at Au is less sure than the known error says. Those of linear gold(I) were 11 to 38% too small, and those of square-planar gold(III) up to 1.9 mm/s off, most of all where the measured one is near zero.", "At Sr, Al1, Al2, Al3, Si1 and Si2, a coarser mesh of k-points may change the gradient by up to a quarter, or by 0.04 × 10²¹ V/m² where it is small."]}, "run_times": {"this_property": ["r²SCAN single point with electric field gradients (13 atoms, 675 k-points): 20 s on 4 vCPUs (Intel Xeon).", "r²SCAN single point with electric field gradients on a coarser k-mesh as a check (13 atoms, 361 k-points): 11 s on 4 vCPUs (AMD EPYC).", "r²SCAN single point (13 atoms, 361 k-points): 22 s on 4 vCPUs (AMD EPYC).", "Together these used 3.5 vCPU-minutes."]}}